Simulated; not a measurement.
{"property": "binding energies and charge levels of a defect pair", "host": "3C-SiC", "formula": "SiC", "space_group": "F-43m", "defect": "O on a site of C next to a vacancy of Si", "symbol": "O_C–v_Si", "method": "The defects' values and the gaps are calculated by DFT, and not measured. The main ones are the hybrid HSE06's, with r²SCAN's beside them where those were obtained. The program is the DFT code (and for some runs version 0.2.0), a plane-wave PAW code, at 420 eV, with one mean-value k-point in each supercell. In every functional the cell is held at r²SCAN's lattice, and the host's sites and the distances between them are r²SCAN's. At each charge r²SCAN relaxed many starts in the small cell (sites, bonds made or broken, spins and random moves), and the best of those in the main cell. HSE06 then relaxed the best few at the charges that might be stable, with further starts where a carrier might settle on one atom. In the main cell the lowest states' energies add r²SCAN's change from that k-point to a 2×2×2 mesh. Charged cells have Kumagai and Oba's correction (Phys. Rev. B 89, 195205), by our own code, with the static permittivity. Band edges are the perfect crystal's in the same functional, a hybrid's from a coarse mesh plus r²SCAN's change to a fine one, and they aren't shifted to the measured gap. As a check of the size, r²SCAN's lowest structures were relaxed again in the large cell. There is no spin–orbit coupling, dispersion term or vibrational energy. Each run's spin is collinear and fixed. Open shells with no net spin were tried only on dangling bonds in a covalent crystal, or where some moments had turned over by themselves. Holes on separate anions were mostly tried only with parallel spins, so their net spin is undecided.", "known_error": "Against 60 measured levels of pairs, most of them in Si and none a deep one in an oxide, this method's HSE06 missed by 0.09 eV on average and by at most 0.42, so close levels or spins may be in the wrong order, and 14 of the 60 came out metastable or at or beyond a band's edge. Against 18 measured binding energies HSE06 missed by 0.21 eV on average and by at most 0.74, nearly always binding too strongly. Other functionals' values weren't checked against measurements. Levels in wide-gap oxides and nitrides are probably less sure, since they move with the share of exact exchange. The large cell moved about 95% of r²SCAN's levels and bindings by 0.09 eV or less, though it tends to move a layered host's further. Searching 61 defects again, with three times the random moves, found a lower state in HSE06 for 5 of them, by 0.2 to 0.5 eV, and at 7 of 183 stable charges.", "definitions": "The two parts are nearest neighbours of their kinds of site, and an interstitial lies beside its partner or on an atom beside it. A binding energy is the separate parts' energy less the pair's, so it's positive where they attract. At a fixed charge the parts share it in the cheapest way that their counted states allow, which may leave a hole (h⁺) or an electron (e⁻) to the crystal. At a given Fermi level each has its own stable charge, and electrons come and go at that level. A neutral defect is the lowest of its neutral state and its charged ones with their carriers given to the crystal, at the band's edge or self-trapped. Each charge has the lowest sites, shape and spin that were found for it, so a level may join states on unlike sites. Levels are thermodynamic. Stable charges, structures and unlabelled values are HSE06's. A level at or just beyond an edge is of a localised state, and may lie inside the real gap, above all where HSE06's is too narrow. Another functional's values are for the same charges, from its own valence band, and may lie outside its own gap. They're left out where no such state was obtained in it, or its lowest isn't counted. A state isn't counted if a carrier has over 30% of its weight spread on the far half of the atoms, so shallow, hydrogen-like levels are missing, and such a donor or acceptor shows as charged across the gap. Nor is one in which the host breaks down at an extreme charge, by joining its anions with more holes than the parts bring or by further atoms leaving their sites, though most that have a milder charge's shape do count, as do most pairs with v_O at +2. Such states weren't searched in full. A state's energy is its cell's less the perfect cell's, with its electrons exchanged at the valence band's top and no reservoir for its atoms. Its nearest atoms are in Å from its middle. An atom's moment is the spin in its share of the cell, which can be a neighbour's dangling bond's. A small v is a vacancy.", "notes_with_values_in_HSE06_unless_they_name_another_method": ["Some of these results are doubtful; see the notes after them."], "band_gap_eV": {"HSE06": 2.23, "r2SCAN": 1.71}, "binding_energies": {"at_fixed_charge": [{"reaction": "O_C(+2) + v_Si(-1) → O_C–v_Si(+1)", "binding_eV": {"HSE06": 3.54, "r2SCAN": 3.4, "r2SCAN_in_the_large_cell": 3.41}}, {"reaction": "O_C(+1) + v_Si(-1) → O_C–v_Si(0)", "binding_eV": {"HSE06": 4.27, "r2SCAN": 4.1, "r2SCAN_in_the_large_cell": 4.06}}, {"reaction": "O_C(0) + v_Si(-1) → O_C–v_Si(-1)", "binding_eV": {"HSE06": 4.31, "r2SCAN": 4.04, "r2SCAN_in_the_large_cell": 3.92}}], "by_fermi_level_in_HSE06": [{"fermi_level": "the valence band's top", "reaction": "O_C(+2) + v_Si(+1) + 2 e⁻ → O_C–v_Si(+1)", "binding_eV": {"HSE06": 2.08}}, {"fermi_level": "mid-gap", "reaction": "O_C(+2) + v_Si(0) + e⁻ → O_C–v_Si(+1)", "binding_eV": {"HSE06": 3.26}}, {"fermi_level": "the conduction band's bottom", "reaction": "O_C(0) + v_Si(-1) → O_C–v_Si(-1)", "binding_eV": {"HSE06": 4.31}}], "between_neutral_defects_in_HSE06": {"binding_eV": {"HSE06": 5.09}, "with_their_carriers_in_the_crystal": []}}, "stable_charges_in_HSE06": [1, 0, -1], "charge_transition_levels": [{"transition": "(+1/0)", "above_valence_band_eV": {"HSE06": 1.15, "r2SCAN": 0.74, "r2SCAN_in_the_large_cell": 0.75}, "below_conduction_band_in_HSE06_eV": 1.07}, {"transition": "(0/-1)", "above_valence_band_eV": {"HSE06": 2.17, "r2SCAN": 1.8, "r2SCAN_in_the_large_cell": 1.8}, "below_conduction_band_in_HSE06_eV": 0.05}], "parts_alone": {"O_C": {"stable_charges_in_HSE06": [2, 1, 0], "charge_transition_levels": [{"transition": "(+2/+1)", "above_valence_band_eV": {"HSE06": 1.89, "r2SCAN": 1.44, "r2SCAN_in_the_large_cell": 1.39}, "below_conduction_band_in_HSE06_eV": 0.34}, {"transition": "(+1/0)", "above_valence_band_eV": {"HSE06": 2.2, "r2SCAN": 1.74, "r2SCAN_in_the_large_cell": 1.66}, "below_conduction_band_in_HSE06_eV": 0.02}]}, "v_Si": {"stable_charges_in_HSE06": [1, 0, -1], "charge_transition_levels": [{"transition": "(+1/0)", "above_valence_band_eV": {"HSE06": 0.07, "r2SCAN": -0.09, "r2SCAN_in_the_large_cell": -0.05}, "below_conduction_band_in_HSE06_eV": 2.16}, {"transition": "(0/-1)", "above_valence_band_eV": {"HSE06": 1.39, "r2SCAN": 0.99, "r2SCAN_in_the_large_cell": 0.99}, "below_conduction_band_in_HSE06_eV": 0.84}]}}, "states": [{"method": "HSE06, with r²SCAN's change to the finer mesh in its energy", "charge": 2, "stable_for_fermi_levels_eV": null, "net_spin_μB": 0, "structure": "One O lies on a 4-fold site of C, with 3 Si at 1.84 to 1.85 Å. A 4-fold site of Si is empty, 2.17 Å from the O. Its largest moments, in μB, are 0.64 on C, -0.59 on C and -0.12 on C. With opposed moments it may be a broken-symmetry stand-in, in which case the true spin state and the gaps to other spins may differ.", "energy_eV": {"HSE06": 324.473}, "of_which_Kumagai_Oba_correction_eV": 0.359}, {"method": "HSE06, with r²SCAN's change to the finer mesh in its energy", "charge": 1, "stable_for_fermi_levels_eV": [0.0, 1.15], "net_spin_μB": 1, "structure": "One O lies on a 4-fold site of C, with 3 Si at 1.84 Å. A 4-fold site of Si is empty, 2.18 Å from the O. Its largest moments, in μB, are 0.72 on C, 0.71 on C and -0.67 on C. With opposed moments it may be a broken-symmetry stand-in, in which case the true spin state and the gaps to other spins may differ.", "energy_eV": {"HSE06": 324.252}, "of_which_Kumagai_Oba_correction_eV": 0.049, "nearest_atoms": ["O 0.63 0.63 0.63", "Si -0.62 1.59 1.59", "Si 1.59 -0.62 1.59", "Si 1.59 1.59 -0.62", "C 0.55 -1.83 -1.83", "C -1.83 0.57 -1.85", "C -1.84 -1.85 0.57"], "next_state_found": {"method": "HSE06, with r²SCAN's change to the finer mesh in its energy", "higher_by_eV": {"HSE06": 0.2}, "net_spin_μB": 3, "structure": "One O lies on a 4-fold site of C, with 3 Si at 1.84 to 1.85 Å. A 4-fold site of Si is empty, 2.17 Å from the O. Its largest moments, in μB, are 0.76 on C, 0.76 on C and 0.76 on C."}}, {"method": "HSE06, with r²SCAN's change to the finer mesh in its energy", "charge": 0, "stable_for_fermi_levels_eV": [1.15, 2.17], "net_spin_μB": 2, "structure": "One O lies 0.31 Å from a 4-fold site of C, with 3 Si at 1.83 Å. A 4-fold site of Si is empty, 2.20 Å from the O. Its largest moments, in μB, are 0.54 on C, 0.53 on C and 0.52 on C.", "energy_eV": {"HSE06": 325.405}, "of_which_Kumagai_Oba_correction_eV": 0, "nearest_atoms": ["O 0.63 0.63 0.63", "Si 1.58 -0.63 1.57", "Si -0.63 1.58 1.58", "Si 1.58 1.58 -0.63", "C 0.52 -1.81 -1.81", "C -1.81 0.52 -1.81", "C -1.81 -1.81 0.52"], "next_state_found": {"method": "HSE06, with r²SCAN's change to the finer mesh in its energy", "higher_by_eV": {"HSE06": 0.15}, "net_spin_μB": 0, "structure": "One O lies 0.31 Å from a 4-fold site of C, with 3 Si at 1.83 to 1.84 Å. A 4-fold site of Si is empty, 2.19 Å from the O. Its largest moments, in μB, are 0.68 on C and -0.66 on C. With opposed moments it may be a broken-symmetry stand-in, in which case the true spin state and the gaps to other spins may differ."}}, {"method": "HSE06, with r²SCAN's change to the finer mesh in its energy", "charge": -1, "stable_for_fermi_levels_eV": [2.17, 2.23], "net_spin_μB": 1, "structure": "One O lies 0.31 Å from a 4-fold site of C, with 3 Si at 1.83 Å. A 4-fold site of Si is empty, 2.20 Å from the O. Its largest moments, in μB, are 0.66 on C.", "energy_eV": {"HSE06": 327.577}, "of_which_Kumagai_Oba_correction_eV": 0.243, "nearest_atoms": ["O 0.64 0.63 0.63", "Si 1.56 -0.63 1.58", "Si 1.56 1.58 -0.63", "Si -0.64 1.56 1.57", "C -1.77 0.51 -1.80", "C -1.77 -1.80 0.52", "C 0.55 -1.84 -1.84"]}, {"method": "HSE06, with r²SCAN's change to the finer mesh in its energy", "charge": -2, "stable_for_fermi_levels_eV": null, "net_spin_μB": 0, "structure": "One O lies 0.32 Å from a 4-fold site of C, with 3 Si at 1.82 to 1.83 Å. A 4-fold site of Si is empty, 2.20 Å from the O.", "energy_eV": {"HSE06": 330.1}, "of_which_Kumagai_Oba_correction_eV": 0.774}], "search": {"charges_tried": [-2, -1, 0, 1, 2, 3, 4], "r2SCAN_relaxations_in_the_small_cell": 288, "r2SCAN_relaxations_in_the_main_cell": 51, "HSE06_relaxations": 10}, "host_crystal": {"lattice": "relaxed in r²SCAN", "primitive_cell_Å": ["2.1781 -2.1781 0.0000", "-2.1781 0.0000 -2.1781", "2.1781 2.1781 0.0000"], "atoms_Å": ["Si 0.0000 0.0000 0.0000", "C 1.0891 -1.0891 -1.0891"], "static_permittivity_in_r2SCAN_xx_yy_zz": [9.8, 9.8, 9.8], "supercells": {"small": {"atoms": 90, "nearest_image_Å": 10.2}, "main": {"atoms": 216, "nearest_image_Å": 13.1, "matrix": [[-3, 0, 3], [-3, 0, -3], [-3, -6, -3]], "k_point": [0.23, -0.23, -0.25]}, "large": {"atoms": 512, "nearest_image_Å": 17.4}}}, "notes_on_the_results": {"notes_with_values_in_HSE06_unless_they_name_another_method": ["v_Si(+1) is metastable: in r²SCAN the same atoms are 2.13 eV lower as another defect, which isn't counted and wasn't itself searched. There: One C lies 0.48 Å from a 4-fold site of Si, with 3 C at 1.58 Å. A 4-fold site of C is empty, 2.36 Å from the C. Its largest moments, in μB, are 0.57 on C.", "v_Si(0) has another spin within 0.1 eV, so its spin is undecided.", "In r²SCAN, at some Fermi levels, the atoms of v_Si are lower as another defect of charge +2, which isn't counted. There: One C lies 0.48 Å from a 4-fold site of Si, with 3 C at 1.53 Å. A 4-fold site of C is empty, 2.37 Å from the C."]}, "run_times": ["search of many r²SCAN relaxations, four at a time, in the small cell, 12 runs (89 to 90 atoms): 393 to 1,809 s each on 16 vCPUs (AMD EPYC).", "r²SCAN relaxation, in the main cell, 53 runs: 47 to 285 s each on 8 vCPUs (AMD EPYC, Intel Xeon).", "HSE06 band edges, in the primitive cell (2 atoms): 6 s on 32 vCPUs (AMD EPYC).", "r²SCAN band edges, in the primitive cell, 2 runs (2 atoms): 4 to 17 s each on 32 vCPUs (AMD EPYC).", "HSE06 relaxation, in the main cell, 11 runs: 5 to 29 s each on one H100.", "r²SCAN single point, in the main cell on 2×2×2 k-points, 18 runs: 61 to 223 s each on 16 vCPUs (AMD EPYC, Intel Xeon).", "r²SCAN single point, in the main cell, 8 runs: 44 to 119 s each on 8 vCPUs (AMD EPYC).", "r²SCAN relaxation, in the large cell, 5 runs: 6 to 10 s each on one H100."]}